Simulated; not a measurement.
{"formula": "MgPd2Sb2", "space_group": "Pmmn", "property": "optical response and colour of a metal", "method": {"name": "r²SCAN", "program": "dft", "known_error": "In our tests on 21 metals, its reflectance near 633 nm missed the measured one by 4 percentage points in the median, but by 19 to 28 in copper, TiN and AuAl₂, and in an earlier test by 38 in VN."}, "notes": ["The spectrum is that of independent particles, without local fields or spin–orbit coupling. The free electrons' damping isn't calculated, but taken as 0.1 eV. The transitions between bands are smeared by 0.1 eV, and their lifetimes, which would smooth peaks and dips, are left out.", "A reflectance is a flat surface's at normal incidence, and the colour is that of its mirror reflection in daylight. They and ε are means over polarisations. The film is free-standing and has that mean ε, and the sunlight is AM1.5G. The sphere is far smaller than the wavelength, and a value for a range is a mean over photon energy.", "The lowest plasmon is taken as the first energy at which ε₁ rises through zero with an ε₂ under 2, or under 5 if that zero is sharp. The strongest peak of energy loss can lie far higher. Over 8 eV ε₁ often grazes zero, so the plasmon can be many eV wide, and another zero could have counted. Its energy hasn't been tested against measurement."], "structure": {"origin_choice": 2, "cell": {"a": 4.516, "b": 4.649, "c": 9.734}, "sites": [["Mg", "2a", 0.25, 0.25, 0.1718], ["Pd", "2b", 0.25, 0.75, 0.3337], ["Pd", "2b", 0.25, 0.75, 0.9915], ["Sb", "2a", 0.25, 0.25, 0.4882], ["Sb", "2a", 0.25, 0.25, 0.8378]], "relaxed_in": "r²SCAN", "starting_structure": "a calculated one from the Alexandria database"}, "values": {"unscreened_plasma_energy_of_free_electrons_eV": 4.4, "least_unscreened_plasma_energy_over_polarisations_eV": 3.72, "polarisation_of_plasmon_and_onset": "along a", "lowest_plasmon_eV": 15.87, "interband_onset_eV": null, "reflectance_percent": {"450 nm": 44, "550 nm": 50, "633 nm": 58, "650 nm": 61}, "permittivity_at_633_nm": {"ε1": -6.3, "ε2": 12}, "interband_ε2": {"0.5 eV": 89, "0.75 eV": 53, "1 eV": 39, "1.25 eV": 30, "1.5 eV": 19, "2 eV": 12, "3 eV": 11, "5 eV": 7.9}, "plasmonic_quality_−ε1/ε2_at_633_nm": 0.52, "colour_CIELAB": {"L*": 77, "a*": 1, "b*": 6, "C*": 6}, "sunlight_absorbed_by_an_opaque_piece_percent": 37, "daylight_through_a_10_nm_film_percent": 34, "width_of_hyperbolic_range_eV": 0.0, "absorption_of_a_small_sphere_in_water_um2_per_um3": {"400 to 700 nm": 22, "700 to 1350 nm": 4.9}, "mean_interband_ε2_from_800_to_2500_nm": 42}, "ground_state": {"method": "r²SCAN", "program": "dft", "energy_above_hull_meV_per_atom": 119, "magnetic_order": "none"}, "notes_on_the_results": {"notes": ["The free electrons' plasma energy is 4.40 eV (4.7 along a, 4.7 along b and 3.7 along c). The plasmon is given for light polarised along a, where the crystal conducts best. With the transitions between bands, the lowest plasmon lies at 15.87 eV, where that polarisation's ε₁ rises through zero and ε₂, with the free electrons' part, is 0.73.", "For light polarised along a, the ε₂ of the transitions between bands is already over 1 at 0.3 eV, the lowest energy that is looked at, so no onset is given. A clear window, in which it stays under 1 just above the plasmon, is looked for only where the plasmon lies under 5 eV.", "At 633 nm, by axis, ε is −10 + 13i along a, −5.0 + 9.0i along b and −4.0 + 14i along c. Depending on the polarisation, it reflects 66% along a, 55% along b and 54% along c, a contrast of 11 points by the unrounded values.", "The absorption of a small sphere of it in water has no strong, clear peak between 0.5 and 5 eV, but rises to 62 μm² per μm³ by 5 eV. The sphere's plasmon needs ε₁ near −3.5 and a small ε₂.", "From 3.41 eV to 4.30 eV, ε₁ is negative for one polarisation and positive for another, and that is the widest of several such stretches. But to count as hyperbolic it has to be larger in size than ε₂ in both, and no such range is 0.05 eV wide. Within that stretch it comes nearest at 3.60 eV, where ε is −0.67 + 9.2i along a, 0.68 + 8.4i along b and 0.00 + 9.9i along c."]}, "run_times": {"this_property": ["r²SCAN single point with independent-particle optics (10 atoms, 294 k-points, 147-point k-mesh for the optics, 157 bands, k·p interpolation between the k-points): 2.0 min on 4 vCPUs (AMD EPYC)."]}}